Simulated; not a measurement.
{"formula": "SrMg5Sn3", "space_group": "Cmcm", "property": "optical response and colour of a metal", "method": {"name": "r²SCAN", "program": "dft", "known_error": "In our tests on 21 metals, its reflectance near 633 nm missed the measured one by 4 percentage points in the median, but by 19 to 28 in copper, TiN and AuAl₂, and in an earlier test by 38 in VN."}, "notes": ["The spectrum is that of independent particles, without local fields or spin–orbit coupling. The free electrons' damping isn't calculated, but taken as 0.1 eV. The transitions between bands are smeared by 0.1 eV, and their lifetimes, which would smooth peaks and dips, are left out.", "A reflectance is a flat surface's at normal incidence, and the colour is that of its mirror reflection in daylight. They and ε are means over polarisations. The film is free-standing and has that mean ε, and the sunlight is AM1.5G. The sphere is far smaller than the wavelength, and a value for a range is a mean over photon energy."], "caution": "Some of these results are doubtful; see the notes after them.", "structure": {"cell": {"a": 4.662, "b": 15.491, "c": 13.537}, "sites": [["Sr", "4c", 0, 0.1375, 0.25], ["Mg", "4a", 0, 0, 0], ["Mg", "8f", 0, 0.1918, 0.5615], ["Mg", "8f", 0, 0.4483, 0.1391], ["Sn", "4c", 0, 0.9018, 0.25], ["Sn", "8f", 0, 0.3756, 0.5591]], "relaxed_in": "r²SCAN", "starting_structure": "a calculated one from the Alexandria database"}, "values": {"unscreened_plasma_energy_of_free_electrons_eV": null, "polarisation_of_plasmon_and_onset": "none, as they are those of the mean ε", "lowest_plasmon_eV": null, "interband_onset_eV": null, "reflectance_percent": {"450 nm": 62, "550 nm": 58, "633 nm": 57, "650 nm": 56}, "permittivity_at_633_nm": {"ε1": 24, "ε2": 31}, "interband_ε2": {"0.5 eV": 1.1, "0.75 eV": 1.7, "1 eV": 6.2, "1.25 eV": 11, "1.5 eV": 19, "2 eV": 33, "3 eV": 24, "5 eV": 3.6}, "colour_CIELAB": {"L*": 81, "a*": 1, "b*": -3, "C*": 3}, "sunlight_absorbed_by_an_opaque_piece_percent": 46, "daylight_through_a_10_nm_film_percent": 12, "width_of_hyperbolic_range_eV": 0.0, "absorption_of_a_small_sphere_in_water_um2_per_um3": {"400 to 700 nm": 7.9, "700 to 1350 nm": 1.7}, "mean_interband_ε2_from_800_to_2500_nm": 7.8}, "ground_state": {"method": "r²SCAN", "program": "dft", "energy_above_hull_meV_per_atom": 52, "magnetic_order": "none"}, "notes_on_the_results": {"notes": ["In this method it is a semimetal, whose few free carriers depend on how the Fermi level is smeared. Their plasma energy comes out about 1.2 eV (1.2 along a, 1.5 along b and 0.9 along c), which is too rough to count as a value, and the plasmon gets none either.", "Up to 8 eV, the mean ε₂ of the transitions between bands has a local peak of 36 at 2.1 eV. It is already over 1 at 0.3 eV, the lowest energy that is looked at, so no onset is given.", "At 633 nm, depending on the polarisation, it reflects 57% along a, 54% along b and 59% along c, a contrast of 5 points.", "The absorption of a small sphere of it in water has no strong, clear peak between 0.5 and 5 eV, but rises to 117 μm² per μm³ by 5 eV. The sphere's plasmon needs ε₁ near −3.5 and a small ε₂.", "From 2.49 eV to 2.75 eV, ε₁ is negative for one polarisation and positive for another. But to count as hyperbolic it has to be larger in size than ε₂ in both, and no such range is 0.05 eV wide. Within that stretch it comes nearest at 2.65 eV, where ε is −2.3 + 33i along a, 5.7 + 29i along b and −5.3 + 28i along c."]}, "run_times": {"this_property": ["r²SCAN single point with independent-particle optics (18 atoms, 180 k-points, 90-point k-mesh for the optics, 247 bands, k·p interpolation between the k-points): 65 s on 16 vCPUs (AMD EPYC)."]}}